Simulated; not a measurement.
{"series": "Knocking atoms off bare Ge(100), with buckled dimers (p(2×2)), then modified (added F: 16 in the cell, or 12.5 per nm²), along the normal", "what_changes": "the kicked atoms", "about": "These values are gathered from the members' own records, and the series may have further members that aren't given here. A pair of members is compared in the methods that have both. The methods disagree on it if two put it in opposite orders, each by more than any stated margin, and it's otherwise too close to tell if one is within that margin. Signs are counted likewise. A percentage is null where the mean size is within the margin. Agreement between methods doesn't show that they're right.", "quantities": [{"quantity": "the least kick that takes it off, in eV", "methods_and_checks": ["Molecular dynamics in r²SCAN in VASP, on few k-points, with each threshold found to within 3%. Where surfaces are compared, each has one site, chosen for its few bonds to the host, and beside a foreign atom if any is. It needn't be the easiest site. A group's atoms all get the same velocity, and the threshold for a recoil of just one of them could be quite different. A sample was searched again in other functionals. Three thresholds in r²SCAN were checked against electron-beam damage. A threshold's largest part is the energy to free an atom, which was checked by 24 elements' cohesive energies, without zero-point or spin–orbit terms. In r²SCAN those are a mean of 0.36 eV (6%) off, and the differences between elements 0.51 eV (25%), of which 94% have the right sign. The three thresholds meet the marks that were set beforehand, but those differences miss theirs, of 20%, so a comparison between elemental solids is rough."], "members": [{"member": "F from atom 43, with 1 bond to Ge", "r²SCAN": 5.3}, {"member": "GeF from atom 40, with 4 bonds to F and Ge", "r²SCAN": 5.46}]}, {"quantity": "the frozen removal energy, in eV", "methods_and_checks": ["In VASP, on few k-points. The energy to take the kicked atoms far away with every atom frozen, theirs and the slab's, as single points on the r²SCAN structure. The slab and the free atoms are each neutral, and each the lowest that a few starting spins led to. The other methods start from r²SCAN's electronic states, and only rVV10 has long-range dispersion. Nothing relaxes, so it's more than a desorption energy. It can't be measured."], "members": [{"member": "F from atom 43, with 1 bond to Ge", "r²SCAN": 4.91, "r²SCAN+rVV10": 4.96, "PBEsol": 5.21, "RPBE": 4.62, "HSE06": 4.73}, {"member": "GeF from atom 40, with 4 bonds to F and Ge", "r²SCAN": 5.15, "r²SCAN+rVV10": 5.37, "PBEsol": 5.05, "RPBE": 3.8, "HSE06": 5.18}], "agreement": {"margin": 0.1, "all methods": {"on_each_member's_sign": {"agree": 2, "disagree": 0}, "on_each_pair's_order": {"agree": 0, "disagree": 1}}, "r²SCAN+rVV10 against r²SCAN": {"on_each_member's_sign": {"agree": 2, "disagree": 0}, "on_each_pair's_order": {"agree": 1, "disagree": 0}, "mean_difference": 0.135, "mean_absolute_difference_as_percent_of_the_mean_size": 2.7, "mean_absolute_difference_in_changes_between_members_as_percent_of_their_mean_size": 70.8}, "PBEsol against r²SCAN": {"on_each_member's_sign": {"agree": 2, "disagree": 0}, "on_each_pair's_order": {"agree": 0, "disagree": 1}, "mean_difference": 0.1, "mean_absolute_difference_as_percent_of_the_mean_size": 4.0, "mean_absolute_difference_in_changes_between_members_as_percent_of_their_mean_size": 166.7}, "RPBE against r²SCAN": {"on_each_member's_sign": {"agree": 2, "disagree": 0}, "on_each_pair's_order": {"agree": 0, "disagree": 1}, "mean_difference": -0.82, "mean_absolute_difference_as_percent_of_the_mean_size": 16.3, "mean_absolute_difference_in_changes_between_members_as_percent_of_their_mean_size": 441.7}, "HSE06 against r²SCAN": {"on_each_member's_sign": {"agree": 2, "disagree": 0}, "on_each_pair's_order": {"agree": 1, "disagree": 0}, "mean_difference": -0.075, "mean_absolute_difference_as_percent_of_the_mean_size": 2.1, "mean_absolute_difference_in_changes_between_members_as_percent_of_their_mean_size": 87.5}}}]}